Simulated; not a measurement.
{"title": "HCl breaking its H–Cl bond, on bare θ-TaN(0001), ending in Ta", "sort": "an etchant's dissociation", "process": "chemical etching, by neutral molecules or atoms in a vacuum, with no ions, light or solvent", "equation": "the surface + HCl(g) → Cl (on 3 Ta) + H (on 3 Ta)", "notation": "A star marks an atom that is bound to the rest of the solid, a dot a dangling bond, and (g) one molecule or atom in the gas.", "surface": "bare θ-TaN(0001), ending in Ta.", "molecules": ["HCl, hydrogen chloride"], "series": [{"series": "A molecule breaks one of its bonds on a bare surface (the surface: bare θ-TaN(0001), ending in Ta)", "what_changes": "the etchant", "here": "HCl"}, {"series": "A molecule breaks one of its bonds on a bare surface (the etchant: HCl)", "what_changes": "the surface and its site", "here": "bare θ-TaN(0001), ending in Ta"}], "method": {"slab": "The slab was cut from the bulk crystal, with 7 atomic layers, and Ta outermost on both sides. The lowest 3 are held at the bulk's places. For this record DFT relaxed all but the 36 held atoms of the slab's 84 (Ta₄₈N₃₆), in a periodic cell of 10.15 by 10.15 Å at 120° (0.89 nm²) that is 25 Å high.", "dft": "Plane-wave PAW DFT, with a cutoff of 510 eV (around which the plane waves fade out), a 3×3 mesh of k-points shifted from Γ by 0.5 and 0.5 of a step, Gaussian smearing of 0.2 eV and a dipole correction. Each gas is one molecule in a box, at the same cutoff. Structures were converged on r²SCAN+rVV10's own forces, to 0.03 eV/Å unless a doubt says otherwise, by our optimiser, in which a learned potential only chooses the next point. Each energy is then a single point with a search for lower electronic states, magnetic ones included. The values in rev-vdW-DF2 and RPBE are such single points on r²SCAN+rVV10's structures, and not those methods' own minima or saddles. RPBE has no dispersion term, so can put a state that dispersion binds, as it does a large adsorbed molecule, far too high.", "search": "Paths were searched with the potential PET-MAD (PET-MAD-S 1.6, learned from r²SCAN without spin), with D3(BJ) added. From 1 choice of reacting atoms it relaxed 80 poses with the bonds half made, tried to climb from 13 of them to saddles, and drove the bonds from 10 other starts, and found 10 paths, repeats included. One of the lowest paths was then tried in DFT. A lower path, or another reaction altogether, may exist. Any barrier between the gas and the path's start wasn't searched for in DFT. Beside those counts, a second search from 33 new starts, with another learned potential, offered DFT no further path. The lowest product was sought from poses of the whole gas, and then by 342 relaxations in another learned potential, with the fragments set down at random sites or as in like cases' products. DFT relaxed 4 of the forms that those searches gave. The times that are listed leave out those searches' runs on the potentials.", "zero_point_terms": "They are harmonic, from the vibrations of 9 atoms at and around the reacting bonds, with all the others held."}, "known_errors": ["This sort of step hasn't been checked against measurements. Where 17 saddles from the same search were set against experiments, mostly for small molecules on silicon and metals, r²SCAN+rVV10's energy from the gas was off by 0.38 eV on average (70% of their mean size), and too low in 16. In a related check of 14 measured bonds of H, O, Cl and I atoms to metals, r²SCAN+rVV10 overbound by a mean 12% (28% in the four with a halogen), where RPBE erred by 5%.", "In a random 44 steps with a whole barrier, a harder search from another seed moved that by a mean 0.04 eV (3%), and lowered no highest saddle by over 0.05 eV, but in two it found only a barrier 0.3 or 0.5 eV (5 or 48%) higher. Of eight with a partial or stray path, it lowered one by 1.05 eV (75% of those barriers' mean). Of 11 with no barrier, it gave a saddle in one. ", "Energies are electronic ones, extrapolated to no smearing, with no zero-point, thermal or entropy terms and no spin–orbit coupling. They hold for this slab and coverage, and the slab's size wasn't varied for this case."], "doubts": ["Some of these results are doubtful; see the notes after them."], "reacting_bonds": {"mechanism_searched": "One H–Cl bond parts. The halves were drawn towards open atoms of the surface, but are free to end anywhere, or to part further.", "site_and_mechanism": "with Cl drawn to Ta and H to Ta", "bonds_to_break": ["Cl85–H86"], "pairs_that_the_search_drew_together": ["Ta73–Cl85", "Ta74–H86"]}, "outcome": "No barrier was found along this path. DFT followed it downhill to the reacted state. It starts 0.17 eV below the reactants apart, with the gas's nearest atom 3.7 Å from one of the surface's. The lowest product found is another form of Cl (on 3 Ta) + H (on 3 Ta).", "values": [{"quantity": "barrier from the path's start to its end", "definition": "No saddle was found, in r²SCAN+rVV10. The other methods didn't test that.", "eV": {"r²SCAN+rVV10": 0.0}}, {"quantity": "reaction energy", "definition": "The energy of the path's end less that of the reactants apart. It's negative where the step releases energy. The product is the minimum in which this path ends, and may not be the lowest.", "eV": {"r²SCAN+rVV10": -4.38, "rev-vdW-DF2": -3.88, "RPBE": -3.17}, "agreement": "The slab's 2 methods with dispersion agree on the sign, and span 0.50 eV, or 11% of r²SCAN+rVV10's value. RPBE, without dispersion, has the same sign as r²SCAN+rVV10.", "zero_point_term_to_add_eV": {"r²SCAN+rVV10": 0.05}}, {"quantity": "reaction energy to the lowest product found", "definition": "The energy of the same bond's splitting, to the lowest product of a separate search over sites and conformers, which a learned potential proposed and DFT relaxed. No path to that product was calculated. This case's series take this value. In it Cl85 is bonded to Ta81, Ta77 and Ta80; H86 is bonded to Ta78, Ta76 and Ta79.", "eV": {"r²SCAN+rVV10": -4.52, "rev-vdW-DF2": -4.04, "RPBE": -3.33}, "agreement": "The slab's 2 methods with dispersion agree on the sign, and span 0.48 eV, or 11% of r²SCAN+rVV10's value. RPBE, without dispersion, has the same sign as r²SCAN+rVV10."}], "states": {"about": "All of these are r²SCAN+rVV10's, unless a key names another method. An atom's number is its place in the cell, and a bonded neighbour is any atom within about 1.3 times the sum of the covalent radii, which at a saddle can be a mere contact. Energies count from the surface before the step, with any arriving gas far away. Stiff vibrations are the harmonic ones above 1300 cm⁻¹, of the atoms around the reacting bonds alone. Where a molecule has no bound empty level, its LUMO is a state of its box. A d band's centre is taken from 10 eV below the Fermi level to 5 eV above. The dipole is the whole cell's, and is positive where its positive end is on top.", "in_order": [{"state": "the surface before the step", "is": "a minimum", "bonded_neighbours_Å": {"Ta73": "N61 2.24, N70 2.24, N72 2.24", "Ta74": "N71 2.24, N61 2.24, N62 2.24"}, "bader_charges_e": {"Ta73": 0.79, "Ta74": 0.79}, "work_function_eV": 5.23, "d_band_centres_from_the_fermi_level_eV": {"Ta73": 0.51, "Ta74": 0.51}, "dipole_e_Å": 0.01}, {"state": "the arriving gas", "is": "a molecule of HCl", "lengths_Å": {"Cl85–H86": 1.28}, "stiff_vibrations_per_cm": [2972], "bonded_neighbours_Å": {"Cl85": "H86 1.28", "H86": "Cl85 1.28"}, "bader_charges_e": {"Cl85": -0.29, "H86": 0.29}, "homo_lumo_gap_eV": {"r²SCAN+rVV10": 7.77}}, {"state": "the path's start", "is": "no minimum, but the point from which DFT's free relaxation began, as the potential's search placed it", "energy_eV": -0.17, "lengths_Å": {"Cl85–H86": 1.28, "Ta73–Cl85": 4.02, "Ta74–H86": 3.7}}, {"state": "the path's end", "is": "a minimum", "energy_eV": -4.38, "lengths_Å": {"Cl85–H86": 3.08, "Ta73–Cl85": 2.53, "Ta74–H86": 2.02}, "bonded_neighbours_Å": {"Ta73": "H86 2.02, N70 2.22, N61 2.24, N72 2.25, Cl85 2.53", "Ta74": "H86 2.02, N62 2.22, N71 2.23, N61 2.24", "Cl85": "Ta84 2.50, Ta76 2.53, Ta73 2.53", "H86": "Ta73 2.02, Ta74 2.02, Ta77 2.05"}, "bader_charges_e": {"Ta73": 1.16, "Ta74": 0.98, "Cl85": -0.69, "H86": -0.57, "sum over the atoms from the gas": -1.26}, "work_function_eV": 4.9, "dipole_e_Å": 0.17, "other_bonds_since_the_reactants": "Ta73–H86, Ta76–Cl85, Ta77–H86 and Ta84–Cl85 formed"}]}, "structures": {"about": "Positions in Å of the reacting groups and the atoms that hold them, with the vacuum along +z. The minima and saddles are r²SCAN+rVV10's. The slab is periodic in its plane, so two bonded atoms may be printed a cell apart.", "the path's start": "N61 -1.69 5.86 13.18; N62 -1.69 8.79 13.18; N70 -4.23 4.40 13.18; N71 -4.23 7.33 13.18; N72 -1.69 2.93 13.18; Ta73 -2.54 4.40 14.66; Ta74 -2.54 7.33 14.64; Ta76 0.00 2.93 14.65; Ta77 0.00 5.86 14.65; Ta84 -2.54 1.47 14.65; Cl85 -2.56 4.97 18.63; H86 -2.73 6.14 18.13", "the path's end": "N61 -1.69 5.86 13.19; N62 -1.69 8.79 13.18; N70 -4.24 4.40 13.18; N71 -4.23 7.33 13.18; N72 -1.69 2.92 13.22; Ta73 -2.57 4.42 14.65; Ta74 -2.54 7.35 14.63; Ta76 0.06 2.93 14.66; Ta77 0.04 5.88 14.63; Ta84 -2.57 1.41 14.65; Cl85 -1.69 2.89 16.47; H86 -1.69 5.88 15.73"}, "notes_on_the_results": {"doubts": ["θ-TaN has the structure of WC, and isn't the usual hexagonal phase, ε. Barrier films are mostly cubic or amorphous.", "The program warned of the electronic state or energy of the surface before the step (unconfirmed nonmagnetic state).", "The program warned of the electronic state or energy of the path's start (unconfirmed nonmagnetic state)."]}, "run_times": ["search for the step's paths with the learned potential PET-MAD and D3(BJ) (86 atoms): 527 s on 16 vCPUs (AMD EPYC).", "starts for a second search with the learned potential PET-MAD and D3(BJ) (86 atoms): 260 s on 8 vCPUs (AMD EPYC).", "searches for saddles and their ends with a learned potential, and not DFT (86 atoms): 18 s on one shared H100.", "r²SCAN+rVV10 relaxation, with the learned potential PET-MAD choosing the steps, 6 runs (84 to 86 atoms): 318 to 542 s each on 16 vCPUs (AMD EPYC 9755, Intel Xeon).", "r²SCAN+rVV10 single point, with a search for lower electronic states, 8 runs (84 to 86 atoms): 3,442 to 10,018 s each on 16 vCPUs (AMD EPYC, AMD EPYC 9755, Intel Xeon, Intel Xeon 6975P-C).", "r²SCAN+rVV10 relaxation of a molecule in the DFT code, with the learned potential PET-MAD choosing the steps (2 atoms): 11 s on 8 vCPUs (AMD EPYC).", "r²SCAN+rVV10 single point of a molecule in the DFT code, with a search for lower electronic states (2 atoms): 14 s on 8 vCPUs (AMD EPYC).", "r²SCAN+rVV10 search for saddles and their ends in the DFT code, with the learned potential PET-MAD choosing the steps (86 atoms): 2,347 s on 16 vCPUs (Intel Xeon).", "rev-vdW-DF2 single point, with a search for lower electronic states, 3 runs (84 to 86 atoms): 487 to 610 s each on 16 vCPUs (AMD EPYC, Intel Xeon 6975P-C).", "RPBE single point, with a search for lower electronic states, 3 runs (84 to 86 atoms): 454 to 637 s each on 16 vCPUs (AMD EPYC, Intel Xeon 6975P-C).", "rev-vdW-DF2 single point of a molecule in the DFT code, with a search for lower electronic states (2 atoms): 8 s on 8 vCPUs (AMD EPYC).", "RPBE single point of a molecule in the DFT code, with a search for lower electronic states (2 atoms): 5 s on 8 vCPUs (AMD EPYC).", "r²SCAN+rVV10 force constants by finite differences in the DFT code, 2 runs (84 to 86 atoms): 3,155 to 3,188 s each on 16 vCPUs (AMD EPYC, Intel Xeon).", "r²SCAN+rVV10 force constants by finite differences in the DFT code (2 atoms): 21 s on 8 vCPUs (AMD EPYC)."]}